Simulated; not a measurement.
{"formula": "SrLaPd2In4", "space_group": "Amm2", "property": "Bader charges", "method": {"name": "r²SCAN, with Bader's analysis of the density", "program": "our DFT code", "known_error": "In our tests on over 100 crystals, our DFT code's and VASP's mean charges of an element differed by 0.01 e in the median, and by about 0.3 e at most, in perchlorates, where our DFT code's match a calculation with all the electrons."}, "notes": ["A Bader charge is not an oxidation state: in a salt it's usually smaller, and in an alloy it also counts how the atoms share the space.", "Our own script averages the atoms' charges, and gives any maximum of the density on a bond between two like atoms of a non-metal or metalloid to those atoms.", "Electrons between the atoms, as in an electride, count as an atom's unless the density has a maximum there."], "structure": {"cell": {"a": 7.784, "b": 4.603, "c": 10.806}, "sites": [["Sr", "2a", 0, 0, 0], ["La", "2b", 0.5, 0, 0.134], ["Pd", "2a", 0, 0, 0.2805], ["Pd", "2b", 0.5, 0, 0.8547], ["In", "4c", 0.1973, 0, 0.714], ["In", "4c", 0.3028, 0, 0.4198]], "relaxed_in": "r²SCAN", "starting_structure": "a calculated one from the Open Quantum Materials Database"}, "values": {"mean_charges_e": {"Sr": 1.34, "La": 1.44, "Pd": -1.09, "In": -0.15}, "mean_basin_volumes_Å3": {"Sr": 19.3, "La": 24.1, "Pd": 24.0, "In": 25.6}}, "ground_state": {"method": "r²SCAN", "program": "our DFT code", "energy_above_hull_meV_per_atom": 10, "magnetic_order": "none"}, "run_times": {"this_property": ["Our DFT code, r²SCAN single point with Bader charges (8 atoms, 540 k-points): 47 s on 4 vCPUs (AMD EPYC)."]}}